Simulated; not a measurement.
{"formula": "Sr2CrRuO6", "space_group": "C2/m", "property": "Bader charges", "method": {"name": "r²SCAN+U (U = 1 eV on Cr), with Bader's analysis of the density", "program": "our DFT code", "known_error": "In our tests on over 100 crystals, our DFT code's and VASP's mean charges of an element differed by 0.01 e in the median, and by about 0.3 e at most, in perchlorates, where our DFT code's match a calculation with all the electrons."}, "notes": ["A Bader charge is not an oxidation state: in a salt it's usually smaller, and in an alloy it also counts how the atoms share the space.", "Our own script averages the atoms' charges, and gives any maximum of the density on a bond between two like atoms of a non-metal or metalloid to those atoms.", "The remaining notes are on the crystal's structure and ground state.", "r²SCAN+U can choose the wrong magnetic order, or give one to a crystal that really has none."], "caution": "The crystal's structure or ground state is in some doubt; see the notes after the results.", "values": {"mean_charges_e": {"Sr": 1.63, "Cr": 1.94, "Ru": 2.09, "O": -1.21}, "mean_basin_volumes_Å3": {"Sr": 15.2, "Cr": 7.2, "Ru": 9.5, "O": 11.8}}, "structure": {"cell": {"a": 9.524, "b": 5.493, "c": 5.522, "beta": 125.43}, "sites": [["Sr", "4i", 0.2501, 0, 0.7492], ["Cr", "2a", 0, 0, 0], ["Ru", "2d", 0, 0.5, 0.5], ["O", "4i", 0.2508, 0, 0.2141], ["O", "8j", 0.0189, 0.2507, 0.2698]], "relaxed_in": "r²SCAN+U (U = 1 eV on Cr)", "starting_structure": "a calculated one from the Alexandria database"}, "ground_state": {"method": "r²SCAN+U", "program": "our DFT code", "energy_above_hull_meV_per_atom": 0, "magnetic_order": "ferrimagnetic"}, "notes_on_the_results": {"notes": ["The remaining notes are on the crystal's structure and ground state.", "The crystal's relaxation began in space group P2_1/c with 20 atoms in the primitive cell, and ended within 0.03 Å of the higher symmetry of space group C2/m.", "The crystal has moments on Ru, which has no U, and in our tests on such compounds the gap in r²SCAN+U was typically a third of HSE06's.", "The ground state leaves out spin–orbit coupling, which is strong on Ru, and can change or remove the moments, and with them the order and any gap."]}, "run_times": {"this_property": ["Our DFT code, r²SCAN+U single point with Bader charges (20 atoms, 150 k-points, spin-polarised): 23 s on 16 vCPUs (AMD EPYC)."]}}